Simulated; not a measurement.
{"material": "amorphous Be₀.₈Si₀.₂O₁.₂ on monolayer WS₂", "family": "amorphous insulators on monolayer channels", "design": {"channel": "WS2", "host": "Be", "guest": "Si", "share": 0.2, "nitrogen": 0}, "what": "one periodic stack of amorphous Be₀.₈Si₀.₂O₁.₂ and monolayer WS₂, with two interfaces", "formula": "Be56W12H8O88S24Si14", "method": "A stack is periodic, with one perfect trigonal prismatic sheet of 12 formula units between the two faces of a film of the insulator. The film was melted and quenched alone by the learned potential PET-MAD, with every mass set to 25 u, and four hydrogens on each face, which extra anions balance (two H₂O in an oxide). Restraints kept it within 21 Å, the anions apart, and each hydrogen on an anion near its face. That potential, with D3's dispersion, laid the sheet on the film and set the stack's height. Then r²SCAN+rVV10 relaxed its atoms for up to about eight steps at Γ, and r²SCAN at one other k-point lined up the sheet and the film's middle by the potentials at their atoms. The insulator's edges are medians over 6 cells of the glass alone, which PET-MAD quenched and r²SCAN relaxed. They are from PBE0 with 1/ε∞ of exact exchange, in one snapshot of PET-MAD's zero-point and 300 K vibrations. The sheet is cut from the 2H crystal, as r²SCAN+rVV10 relaxes that. Its edges are the free sheet's in HSE06, each moved as spin–orbit coupling moves r²SCAN's. The code is our DFT code, but for the crystal, the spin–orbit shifts and the glass's ε∞, which are VASP's.", "check_against_measurements": {"summary": "This method failed its check, against 20 barriers for holes by photoemission on MoS₂ and WS₂ of one or more layers. A change of insulator was 1.31 eV off (root mean square), where 0.5 was allowed and predicting no change gives 1.28. The values were 1.0 eV off, and the worst, one each of TiO₂ and ZnO, 2.5 eV. Three changes of channel on silica were 0.95 eV off, against 0.57. Six conduction edges by internal photoemission were from 0.4 eV too low to 1.4 eV too high. These figures are from before hydrogen was tethered to the anions in the melt. The channel's gap, which the barrier for electrons subtracts, is unchecked, as are the density, the permittivity and the bonds.", "properties": {}}, "caveats": ["The barriers rest on the dipoles of the film's faces, which the potential and the assumed amount of hydrogen set, and the standard errors leave that out. The potential feels no long-range field, and nothing keeps a film unpolarised. So a stack's barriers are for the film's middle, between faces whose own can differ by 2 eV. An insulator that is grown on a sheet may meet it quite differently, and its screening of the sheet's gap isn't included.", "A stack has a gap if r²SCAN gives it over 0.3 eV at its one k-point. The others are averaged in, and the mean is unsound if they are the majority.", "By our own rule, a cell is partly crystallised if its cations' strongest Bragg peak is over half a perfect crystal's. Glassy ones have 0.15 to 0.4 of it, and some lie between.", "The hybrid's gaps of these glasses can miss those of real films by about 2 eV either way. Silica's is 9.9 eV against a measured 8.9 (Afanas'ev and Stesmans, 2000).", "The quick quench leaves defects in some films, such as molecules of water, or silicon with under four anions."], "this_stack": {"electron_barrier_ev": 3.546, "hole_barrier_ev": 2.718, "r2scan_gap_at_one_k_point_ev": 2.491}, "mean_of_all_stacks": {"electron_barrier_ev": 2.983, "hole_barrier_ev": 3.281, "percent_with_a_gap": 100.0}, "partly_crystallised": false, "strongest_bragg_peak_of_the_cations": 0.147, "closest_pair_across_without_hydrogen": {"atoms": "S–Be", "angstrom": 2.46}, "hydrogens_on_no_anion": 0, "oxygens_with_two_or_more_hydrogens": 0, "silicons_with_under_four_anions": 0, "quench_ps": 14.7, "structure_from_learned_potential": {"lattice_angstrom": [[10.97, 0.0, 0.0], [-5.485, 9.5, 0.0], [0.0, 0.0, 25.739]], "sites_fractional": [["W", 0.156, 0.6994, 0.0669], ["S", 0.8226, 0.3666, 0.0051], ["S", 0.8234, 0.3665, 0.1265], ["W", 0.3236, 0.0339, 0.0663], ["S", 0.9903, 0.7004, 0.0066], ["S", 0.9888, 0.6993, 0.1272], ["W", 0.1562, 0.2, 0.0652], ["S", 0.8241, 0.8671, 0.005], ["S", 0.8225, 0.867, 0.1268], ["W", 0.3231, 0.5328, 0.065], ["S", 0.9894, 0.1993, 0.0046], ["S", 0.99, 0.2003, 0.1259], ["W", 0.4904, 0.8678, 0.0665], ["S", 0.1562, 0.5343, 0.0052], ["S", 0.1571, 0.5317, 0.1263], ["W", 0.4896, 0.3663, 0.0653], ["S", 0.156, 0.0321, 0.0052], ["S", 0.1562, 0.0336, 0.1259], ["W", 0.6579, 0.7009, 0.0655], ["S", 0.3229, 0.366, 0.0044], ["S", 0.3227, 0.3666, 0.1257], ["W", 0.8229, 0.0329, 0.0657], ["S", 0.4911, 0.7031, 0.0052], ["S", 0.4896, 0.6991, 0.126], ["W", 0.6559, 0.1998, 0.0659], ["S", 0.322, 0.8661, 0.007], ["S", 0.3233, 0.8667, 0.1273], ["W", 0.8228, 0.5328, 0.0661], ["S", 0.4892, 0.1988, 0.0048], ["S", 0.49, 0.2012, 0.1266], ["W", 0.9887, 0.8662, 0.0663], ["S", 0.6578, 0.5339, 0.0048], ["S", 0.6559, 0.5333, 0.1262], ["W", 0.9893, 0.3659, 0.0655], ["S", 0.6554, 0.0331, 0.0052], ["S", 0.6569, 0.034, 0.1269], ["O", 0.0257, 0.7418, 0.8146], ["O", 0.8155, 0.2856, 0.3172], ["Be", 0.3066, 0.5925, 0.8518], ["O", 0.0013, 0.3001, 0.5101], ["Be", 0.5085, 0.5559, 0.6182], ["Be", 0.1736, 0.8263, 0.3559], ["O", 0.0188, 0.9602, 0.2959], ["O", 0.6515, 0.866, 0.8961], ["O", 0.4956, 0.5914, 0.5051], ["O", 0.1075, 0.8944, 0.525], ["O", 0.9578, 0.9684, 0.3919], ["O", 0.0217, 0.6169, 0.6546], ["Be", 0.2667, 0.7778, 0.8988], ["O", 0.9924, 0.6186, 0.549], ["Be", 0.9575, 0.632, 0.3992], ["Be", 0.6061, 0.9781, 0.5134], ["O", 0.5443, 0.5169, 0.6766], ["Be", 0.4486, 0.089, 0.5206], ["O", 0.4599, 0.8477, 0.7404], ["Be", 0.8496, 0.3604, 0.3697], ["O", 0.1855, 0.6966, 0.745], ["Si", 0.1362, 0.2738, 0.5022], ["O", 0.0946, 0.2325, 0.322], ["O", 0.4119, 0.6837, 0.4364], ["Be", 0.688, 0.2507, 0.4683], ["Be", 0.9093, 0.0412, 0.6257], ["Be", 0.9655, 0.9902, 0.4484], ["O", 0.5029, 0.4341, 0.5778], ["Be", 0.9788, 0.9653, 0.8519], ["O", 0.1644, 0.8318, 0.9018], ["Be", 0.8996, 0.6772, 0.7656], ["Be", 0.4205, 0.9962, 0.7446], ["Be", 0.6231, 0.3368, 0.3895], ["O", 0.7429, 0.9957, 0.6291], ["O", 0.3538, 0.6107, 0.7956], ["O", 0.2361, 0.521, 0.3575], ["O", 0.3625, 0.2439, 0.7926], ["O", 0.2926, 0.2197, 0.6387], ["O", 0.2245, 0.7348, 0.3839], ["O", 0.9265, 0.5836, 0.896], ["O", 0.6228, 0.7811, 0.7983], ["O", 0.5562, 0.1018, 0.7753], ["Be", 0.2434, 0.0806, 0.7875], ["Be", 0.136, 0.5711, 0.3732], ["O", 0.7328, 0.5791, 0.514], ["O", 0.0242, 0.8113, 0.7299], ["O", 0.3865, 0.1505, 0.5554], ["O", 0.601, 0.7133, 0.5984], ["O", 0.1948, 0.6196, 0.8762], ["O", 0.7305, 0.2968, 0.4112], ["O", 0.1218, 0.1664, 0.2274], ["O", 0.0163, 0.1877, 0.7528], ["O", 0.0722, 0.1096, 0.4839], ["Be", 0.8387, 0.5261, 0.5198], ["O", 0.5254, 0.1747, 0.4723], ["O", 0.2691, 0.3834, 0.7252], ["Si", 0.8506, 0.2629, 0.5315], ["O", 0.4478, 0.7822, 0.3355], ["Be", 0.579, 0.5233, 0.529], ["O", 0.1442, 0.937, 0.644], ["O", 0.499, 0.5751, 0.3559], ["Be", 0.7482, 0.1349, 0.6362], ["Be", 0.5033, 0.6217, 0.8035], ["Be", 0.6942, 0.1399, 0.7394], ["O", 0.5283, 0.5038, 0.8194], ["O", 0.905, 0.5341, 0.7546], ["O", 0.2808, 0.9528, 0.782], ["Be", 0.1076, 0.3384, 0.7303], ["Be", 0.3459, 0.8029, 0.5326], ["O", 0.9792, 0.5102, 0.3811], ["Be", 0.7949, 0.8978, 0.5319], ["Be", 0.0203, 0.9699, 0.5283], ["O", 0.8505, 0.7275, 0.6508], ["O", 0.1093, 0.4811, 0.5996], ["O", 0.7373, 0.0225, 0.7501], ["Be", 0.8016, 0.7047, 0.4724], ["Be", 0.6605, 0.8355, 0.6372], ["Si", 0.9358, 0.8634, 0.3462], ["O", 0.2401, 0.3939, 0.4631], ["Be", 0.3778, 0.4664, 0.683], ["O", 0.351, 0.5188, 0.6334], ["Si", 0.0074, 0.7508, 0.8793], ["Si", 0.9952, 0.8633, 0.6702], ["O", 0.035, 0.4238, 0.7251], ["Be", 0.5162, 0.7146, 0.5496], ["O", 0.2881, 0.1645, 0.3023], ["Si", 0.0762, 0.7465, 0.5045], ["Be", 0.2807, 0.2616, 0.7463], ["Be", 0.5704, 0.7226, 0.4632], ["Be", 0.9111, 0.398, 0.7605], ["Be", 0.3855, 0.8678, 0.3611], ["Be", 0.1757, 0.2394, 0.6123], ["Be", 0.5347, 0.1547, 0.6697], ["Si", 0.3998, 0.1187, 0.3205], ["O", 0.4737, 0.1928, 0.3762], ["O", 0.4638, 0.9563, 0.5318], ["O", 0.1903, 0.1047, 0.7293], ["Si", 0.5277, 0.366, 0.7987], ["Be", 0.6791, 0.2209, 0.2948], ["Si", 0.1431, 0.8078, 0.7673], ["O", 0.8501, 0.2564, 0.5954], ["Be", 0.5017, 0.7511, 0.9127], ["O", 0.6342, 0.8512, 0.5119], ["Si", 0.6534, 0.6207, 0.3731], ["Be", 0.2716, 0.5587, 0.5957], ["O", 0.4245, 0.8392, 0.9032], ["Be", 0.4015, 0.6335, 0.3673], ["O", 0.2265, 0.7551, 0.4889], ["Si", 0.1294, 0.1287, 0.2878], ["O", 0.5395, 0.2735, 0.6379], ["Be", 0.2624, 0.0684, 0.673], ["O", 0.3933, 0.0512, 0.6927], ["Be", 0.8738, 0.6003, 0.651], ["Be", 0.753, 0.495, 0.731], ["O", 0.3608, 0.6901, 0.5608], ["O", 0.4148, 0.5933, 0.8922], ["O", 0.8714, 0.9962, 0.8278], ["O", 0.641, 0.7815, 0.6962], ["O", 0.6479, 0.1087, 0.8722], ["O", 0.9215, 0.8315, 0.8853], ["O", 0.5292, 0.1571, 0.2817], ["O", 0.9432, 0.9764, 0.6814], ["O", 0.5969, 0.3699, 0.7427], ["O", 0.9189, 0.9809, 0.5711], ["Si", 0.4242, 0.2683, 0.5965], ["Si", 0.6522, 0.1982, 0.8235], ["O", 0.4363, 0.9388, 0.4161], ["Be", 0.36, 0.5395, 0.4691], ["O", 0.0156, 0.7707, 0.3601], ["O", 0.6116, 0.3179, 0.8397], ["O", 0.1392, 0.0413, 0.8376], ["O", 0.6759, 0.1623, 0.6817], ["O", 0.8762, 0.8678, 0.4884], ["Be", 0.6903, 0.6628, 0.6973], ["Be", 0.881, 0.087, 0.7809], ["Be", 0.3289, 0.78, 0.4368], ["O", 0.3093, 0.9468, 0.3305], ["O", 0.8006, 0.2641, 0.7883], ["O", 0.7565, 0.471, 0.6716], ["O", 0.0374, 0.2123, 0.639], ["Si", 0.6157, 0.8598, 0.7448], ["O", 0.6871, 0.4933, 0.3777], ["O", 0.7963, 0.37, 0.512], ["O", 0.7743, 0.7446, 0.335], ["Be", 0.0119, 0.3267, 0.6146], ["O", 0.9521, 0.6767, 0.4576], ["Be", 0.5977, 0.4025, 0.6763], ["Be", 0.7247, 0.8761, 0.8449], ["O", 0.7557, 0.6411, 0.7475], ["O", 0.6829, 0.6964, 0.4313], ["Be", 0.4757, 0.0924, 0.422], ["Be", 0.3303, 0.7076, 0.7586], ["Be", 0.046, 0.568, 0.7097], ["O", 0.2084, 0.2901, 0.5577], ["Be", 0.0484, 0.1003, 0.7143], ["Be", 0.0477, 0.5786, 0.6004], ["O", 0.7295, 0.126, 0.5019], ["Be", 0.5804, 0.9616, 0.8929], ["H", 0.5416, 0.8225, 0.3225], ["H", 0.0069, 0.2305, 0.3151], ["H", 0.2094, 0.4243, 0.3507], ["H", 0.1287, 0.1064, 0.2015], ["H", 0.8284, 0.5244, 0.8873], ["H", 0.0934, 0.5655, 0.8775], ["H", 0.4615, 0.54, 0.8845], ["H", 0.1856, 0.0183, 0.8648]]}, "structure_after_r2scan": {"lattice_angstrom": [[10.97, 0.0, 0.0], [-5.485, 9.5, 0.0], [0.0, 0.0, 25.739]], "sites_fractional": [["W", 0.1511, 0.7198, 0.0672], ["S", 0.817, 0.3859, 0.0055], ["S", 0.8178, 0.3858, 0.1275], ["W", 0.3187, 0.0534, 0.0666], ["S", 0.9842, 0.7196, 0.0066], ["S", 0.9836, 0.7192, 0.128], ["W", 0.1509, 0.22, 0.066], ["S", 0.8186, 0.8865, 0.0054], ["S", 0.8177, 0.8867, 0.1277], ["W", 0.3172, 0.5522, 0.0662], ["S", 0.9839, 0.2194, 0.005], ["S", 0.9843, 0.2199, 0.127], ["W", 0.4846, 0.887, 0.0672], ["S", 0.1508, 0.5539, 0.0055], ["S", 0.151, 0.5519, 0.1275], ["W", 0.4842, 0.3863, 0.0662], ["S", 0.151, 0.0522, 0.0054], ["S", 0.1512, 0.0525, 0.1262], ["W", 0.6526, 0.7201, 0.0665], ["S", 0.3176, 0.386, 0.005], ["S", 0.3173, 0.386, 0.1272], ["W", 0.8178, 0.0527, 0.0663], ["S", 0.4856, 0.721, 0.0062], ["S", 0.4845, 0.7187, 0.1273], ["W", 0.6509, 0.2197, 0.0665], ["S", 0.3179, 0.8865, 0.0069], ["S", 0.318, 0.8868, 0.1283], ["W", 0.8173, 0.5524, 0.0667], ["S", 0.4845, 0.2195, 0.0053], ["S", 0.4848, 0.2205, 0.1275], ["W", 0.9835, 0.8857, 0.0666], ["S", 0.6517, 0.5531, 0.0052], ["S", 0.6506, 0.5526, 0.1274], ["W", 0.9841, 0.3861, 0.0662], ["S", 0.6503, 0.0525, 0.0057], ["S", 0.6519, 0.0536, 0.1277], ["O", 0.0251, 0.7396, 0.8146], ["O", 0.8152, 0.2851, 0.3157], ["Be", 0.3052, 0.5866, 0.8509], ["O", 0.0016, 0.2922, 0.5111], ["Be", 0.5094, 0.5506, 0.6181], ["Be", 0.1766, 0.8212, 0.354], ["O", 0.0198, 0.9572, 0.2954], ["O", 0.6479, 0.863, 0.8966], ["O", 0.4968, 0.5851, 0.5047], ["O", 0.1109, 0.8905, 0.524], ["O", 0.9585, 0.961, 0.3918], ["O", 0.0234, 0.6117, 0.6541], ["Be", 0.263, 0.7751, 0.8968], ["O", 0.9936, 0.6148, 0.5484], ["Be", 0.9635, 0.6301, 0.3982], ["Be", 0.607, 0.9717, 0.5128], ["O", 0.5453, 0.5126, 0.6768], ["Be", 0.451, 0.0838, 0.5201], ["O", 0.4625, 0.8448, 0.7411], ["Be", 0.8506, 0.3579, 0.3685], ["O", 0.1875, 0.6932, 0.7452], ["Si", 0.1374, 0.2679, 0.5018], ["O", 0.0964, 0.2267, 0.3265], ["O", 0.414, 0.6789, 0.4361], ["Be", 0.6897, 0.2471, 0.4675], ["Be", 0.9119, 0.0371, 0.6253], ["Be", 0.9665, 0.9835, 0.4482], ["O", 0.5052, 0.4289, 0.5779], ["Be", 0.979, 0.965, 0.8529], ["O", 0.1596, 0.827, 0.9023], ["Be", 0.9009, 0.6737, 0.7658], ["Be", 0.4219, 0.9925, 0.7456], ["Be", 0.6249, 0.3315, 0.3889], ["O", 0.7442, 0.9907, 0.629], ["O", 0.357, 0.6075, 0.7952], ["O", 0.2383, 0.5158, 0.3561], ["O", 0.365, 0.2396, 0.7936], ["O", 0.2942, 0.2145, 0.6387], ["O", 0.2267, 0.7299, 0.3827], ["O", 0.9215, 0.5799, 0.8959], ["O", 0.6263, 0.7785, 0.799], ["O", 0.5584, 0.0992, 0.776], ["Be", 0.2446, 0.076, 0.789], ["Be", 0.1385, 0.5663, 0.372], ["O", 0.734, 0.5733, 0.5131], ["O", 0.0261, 0.8063, 0.7294], ["O", 0.3901, 0.1443, 0.5561], ["O", 0.6025, 0.708, 0.5983], ["O", 0.1939, 0.6192, 0.8724], ["O", 0.7331, 0.2928, 0.4107], ["O", 0.1195, 0.1713, 0.2303], ["O", 0.0181, 0.1832, 0.7536], ["O", 0.073, 0.1038, 0.4834], ["Be", 0.8391, 0.5202, 0.52], ["O", 0.5268, 0.17, 0.4717], ["O", 0.2704, 0.3768, 0.7251], ["Si", 0.8507, 0.2568, 0.5314], ["O", 0.4507, 0.7783, 0.3343], ["Be", 0.5806, 0.5179, 0.5286], ["O", 0.146, 0.9326, 0.6437], ["O", 0.5016, 0.571, 0.3541], ["Be", 0.7488, 0.1297, 0.6362], ["Be", 0.5064, 0.6189, 0.8034], ["Be", 0.6954, 0.1353, 0.7397], ["O", 0.5296, 0.5006, 0.8202], ["O", 0.9064, 0.5299, 0.7549], ["O", 0.2819, 0.9479, 0.7834], ["Be", 0.1095, 0.3336, 0.7305], ["Be", 0.3458, 0.7967, 0.5323], ["O", 0.9818, 0.5064, 0.38], ["Be", 0.7962, 0.8908, 0.5321], ["Be", 0.022, 0.9641, 0.5281], ["O", 0.8528, 0.7234, 0.65], ["O", 0.1104, 0.476, 0.5986], ["O", 0.7394, 0.019, 0.7504], ["Be", 0.8031, 0.6993, 0.4713], ["Be", 0.6622, 0.8307, 0.6372], ["Si", 0.9381, 0.8581, 0.3455], ["O", 0.2393, 0.3894, 0.4626], ["Be", 0.3783, 0.4614, 0.6829], ["O", 0.3515, 0.513, 0.6331], ["Si", 0.0032, 0.7465, 0.8792], ["Si", 0.9969, 0.8588, 0.6698], ["O", 0.0374, 0.4198, 0.7252], ["Be", 0.5181, 0.7092, 0.5491], ["O", 0.2889, 0.1601, 0.3023], ["Si", 0.0781, 0.7419, 0.5036], ["Be", 0.2836, 0.2563, 0.7467], ["Be", 0.5712, 0.7162, 0.4623], ["Be", 0.914, 0.3949, 0.7608], ["Be", 0.3893, 0.8642, 0.3601], ["Be", 0.1775, 0.2347, 0.6118], ["Be", 0.5363, 0.1508, 0.6707], ["Si", 0.4017, 0.1145, 0.3195], ["O", 0.4769, 0.187, 0.3752], ["O", 0.4643, 0.9498, 0.5307], ["O", 0.1917, 0.0989, 0.7305], ["Si", 0.53, 0.3634, 0.7992], ["Be", 0.6797, 0.2194, 0.2926], ["Si", 0.1441, 0.8037, 0.7676], ["O", 0.8491, 0.2516, 0.5954], ["Be", 0.4968, 0.7502, 0.9115], ["O", 0.636, 0.8454, 0.5119], ["Si", 0.6554, 0.6155, 0.3721], ["Be", 0.2729, 0.5529, 0.5948], ["O", 0.421, 0.8389, 0.9023], ["Be", 0.4036, 0.6283, 0.365], ["O", 0.2273, 0.7481, 0.4881], ["Si", 0.13, 0.1265, 0.2895], ["O", 0.5412, 0.2692, 0.6385], ["Be", 0.2646, 0.063, 0.6728], ["O", 0.3945, 0.0467, 0.6935], ["Be", 0.8757, 0.5957, 0.6505], ["Be", 0.7546, 0.4908, 0.7313], ["O", 0.3625, 0.6843, 0.5601], ["O", 0.4117, 0.5912, 0.8931], ["O", 0.8719, 0.9977, 0.8299], ["O", 0.6422, 0.7772, 0.6966], ["O", 0.6496, 0.1077, 0.8731], ["O", 0.9175, 0.8279, 0.8847], ["O", 0.5292, 0.1545, 0.2794], ["O", 0.9456, 0.9723, 0.6819], ["O", 0.5977, 0.3658, 0.743], ["O", 0.9204, 0.9731, 0.5714], ["Si", 0.4261, 0.263, 0.5966], ["Si", 0.6551, 0.1964, 0.8239], ["O", 0.4382, 0.9338, 0.4153], ["Be", 0.3606, 0.5344, 0.4687], ["O", 0.0189, 0.7665, 0.3587], ["O", 0.6163, 0.3176, 0.8398], ["O", 0.1396, 0.0387, 0.8387], ["O", 0.6771, 0.1571, 0.682], ["O", 0.8769, 0.8615, 0.4882], ["Be", 0.6905, 0.6578, 0.6977], ["Be", 0.8817, 0.0863, 0.7823], ["Be", 0.3314, 0.7748, 0.436], ["O", 0.3124, 0.9425, 0.3291], ["O", 0.8038, 0.2604, 0.7889], ["O", 0.7584, 0.4673, 0.6719], ["O", 0.0378, 0.2074, 0.6375], ["Si", 0.618, 0.8564, 0.7453], ["O", 0.687, 0.4869, 0.3766], ["O", 0.7988, 0.3652, 0.5115], ["O", 0.7768, 0.739, 0.3339], ["Be", 0.0124, 0.3215, 0.6132], ["O", 0.9557, 0.6742, 0.4563], ["Be", 0.5995, 0.3989, 0.6762], ["Be", 0.7265, 0.8737, 0.8466], ["O", 0.757, 0.637, 0.7477], ["O", 0.6843, 0.691, 0.4303], ["Be", 0.4778, 0.087, 0.4214], ["Be", 0.3324, 0.7043, 0.7586], ["Be", 0.0487, 0.5638, 0.7091], ["O", 0.2115, 0.2838, 0.5569], ["Be", 0.0491, 0.0923, 0.7167], ["Be", 0.0495, 0.574, 0.5996], ["O", 0.7299, 0.1199, 0.5018], ["Be", 0.5785, 0.9598, 0.8928], ["H", 0.5439, 0.8179, 0.3204], ["H", 0.0092, 0.226, 0.3196], ["H", 0.2109, 0.4179, 0.351], ["H", 0.1239, 0.1117, 0.2037], ["H", 0.8235, 0.5201, 0.8873], ["H", 0.0929, 0.5607, 0.8754], ["H", 0.4605, 0.5396, 0.8859], ["H", 0.1844, 0.0141, 0.8662]]}, "definitions": "The barrier for holes is the channel's valence edge less the insulator's, and that for electrons is the insulator's conduction edge less the channel's. By our own rule, the glass's valence edge passes over one filled level for every 20 anions, which in oxides usually puts it 0.2 to 0.7 eV under the highest, and with nitrogen can put it further. Its conduction edge passes over up to as many empty levels that are spread over fewer than ten atoms.", "run_times": ["r²SCAN and HSE06 on the channel in our DFT code, 2 runs (3 to 12 atoms): 22 to 28 s each on 16 vCPUs (AMD EPYC, Intel Xeon).", "melt, quench and vibrations of the glass with PET-MAD, 6 runs (143 atoms): 2,353 to 3,556 s each on 4 vCPUs (AMD EPYC).", "r²SCAN relaxation of the glass in our DFT code, 6 runs (143 atoms): 131 to 321 s each on 16 vCPUs (AMD EPYC, Intel Xeon).", "levels of the glass in our DFT code, once with HSE06 and twice with dielectric-dependent PBE0, 6 runs (143 atoms): 154 to 404 s each on 16 vCPUs (AMD EPYC, Intel Xeon).", "melt and quench of the film with PET-MAD, 16 runs (166 atoms): 2,643 to 6,066 s each on 4 vCPUs (AMD EPYC).", "relaxation of the sheet on the film with PET-MAD and D3, 16 runs (202 atoms): 219 to 972 s each on 4 vCPUs (AMD EPYC, Intel Xeon).", "r²SCAN+rVV10 relaxation of the stack in our DFT code, 16 runs (202 atoms): 45 to 207 s each on 16 vCPUs (AMD EPYC, Intel Xeon)."]}